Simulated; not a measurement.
{"formula": "Ti2CoIrAs2", "space_group": "Pm", "property": "effective masses", "method": {"name": "r²SCAN without spin–orbit coupling or phonons, as the bare bands' conductivity masses, averaged over each edge's carriers at 300 K", "program": "The DFT code and BoltzTraP2 26.3.1"}, "notes": ["A carrier's mass is the harmonic mean over directions.", "The distance to the next band is the least at one k-point, among the states within 0.1 eV of the edge.", "Spin–orbit coupling on its heavy atoms can change the masses markedly.", "Coordinates of k are in the reciprocal axes of the conventional cell.", "The remaining notes are on the crystal's structure and ground state.", "r²SCAN puts the magnetic metals Cr, Fe and Co too low in energy beside many of their compounds, so one that has been made can seem unstable, most of all where that element is among its competing phases."], "caution": "Some of these results are doubtful; see the notes after them.", "structure": {"cell": {"a": 7.049, "b": 4.049, "c": 13.471, "beta": 99.66}, "sites": [["Ti", "1a", 0, 0, 0], ["Ti", "1a", 0.239, 0, 0.7489], ["Ti", "1a", 0.4857, 0, 0.4844], ["Ti", "1a", 0.7521, 0, 0.2481], ["Ti", "1b", 0.2323, 0.5, 0.246], ["Ti", "1b", 0.4768, 0.5, 0.9924], ["Ti", "1b", 0.7375, 0.5, 0.7439], ["Ti", "1b", 0.9874, 0.5, 0.4849], ["Co", "1a", 0.055, 0, 0.1846], ["Co", "1a", 0.2987, 0, 0.933], ["Co", "1a", 0.8031, 0, 0.4278], ["Co", "1b", 0.2996, 0.5, 0.4262], ["Ir", "1a", 0.5478, 0, 0.6773], ["Ir", "1b", 0.0504, 0.5, 0.6788], ["Ir", "1b", 0.5524, 0.5, 0.1828], ["Ir", "1b", 0.8018, 0.5, 0.9345], ["As", "1a", 0.1161, 0, 0.3677], ["As", "1a", 0.3539, 0, 0.1174], ["As", "1a", 0.6017, 0, 0.8708], ["As", "1a", 0.8599, 0, 0.6076], ["As", "1b", 0.1223, 0.5, 0.8724], ["As", "1b", 0.3583, 0.5, 0.6068], ["As", "1b", 0.6168, 0.5, 0.373], ["As", "1b", 0.8775, 0.5, 0.1253]], "relaxed_in": "r²SCAN", "starting_structure": "a calculated one from the Open Quantum Materials Database"}, "values": {"electron_mass_mₑ": 3.1, "electron_masses_by_direction_mₑ": {"at 2° from a": 1.9, "along b": 2.9, "at 2° from the normal to the ab plane": 10}, "electron_density_of_states_mass_mₑ": 2.8, "effective_density_of_conduction_states_at_300_K_per_cm3": 1.2e+20, "conduction_bottom_at": "zone-boundary point k = (0.5, 0.5, 0)", "distance_to_the_next_conduction_band_eV": 0.09, "hole_mass_mₑ": 1.3, "hole_masses_by_direction_mₑ": {"along b": 0.76, "at 2° from a": 1.1, "at 2° from the normal to the ab plane": 14}, "hole_density_of_states_mass_mₑ": 1.9, "effective_density_of_valence_states_at_300_K_per_cm3": 6.8e+19, "valence_top_at": "Γ", "distance_to_the_next_valence_band_eV": 0.01}, "ground_state": {"method": "r²SCAN", "program": "dft", "energy_above_hull_meV_per_atom": 27, "magnetic_order": "none"}, "notes_on_the_results": {"notes": ["The remaining notes are on the crystal's structure and ground state.", "At its size, the gap in r²SCAN is typically 20 to 40% too narrow, by our tests, and can be under half the real one."], "on_the_method": {"known_error": "We have no test on bands as narrow as its electrons', whose masses depend strongly on the functional, and whose real carriers often hop as small polarons."}}, "run_times": {"this_property": ["r²SCAN single point with band energies, 6 runs (24 atoms, 30 k-points): from 29 s (bands at 46 k-points) to 2.8 min (bands at 320 k-points) on 16 vCPUs, summing to 9.9 min.", "BoltzTraP2, band interpolation and Boltzmann transport (24 atoms, 16 bands, 637 irreducible k-points): 27 s on 4 vCPUs (AMD EPYC).", "Together these used 2.7 vCPU-hours."]}}